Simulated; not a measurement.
{"material": "amorphous SiO₂/largely crystalline HfO₂ with an oxide layer of Pm, at 10.9×10¹⁴ cations/cm²", "family": "thinner and thicker dipole layers between amorphous silica and largely crystalline hafnia", "design": {"dopant": "Pm", "codopant": null, "share": 50, "cations": 12}, "added_cations_1e14_per_cm2": {"Pm": 10.88}, "method": "Learned potentials made this structure. NEP89 quenched the two films, and PET-MAD relaxed them, and then, with every mass set to 25 u, melted the middle of the stack at 5000 K, held it at 3200 K for 4.5 ps, cooled it to 1400 K in 9 ps and then to 100 K, and relaxed it. r²SCAN in our DFT code at 500 eV (PAW, Γ point, dipole correction) then relaxed it for up to 12 steps, towards 0.12 eV/Å. Atoms tagged 0 stayed where the potentials put them, and those tagged 2 moved as one body. The undoped stacks' and crystalline oxides' values were calculated beforehand in our DFT code, with the same PAW files. A threshold shift is the vacuum step of a blank, which is the same stack with a layer of HfO₂, less this stack's. The learned potential is poor for open 4f shells, so it melted La in place of Pm, and only the DFT relaxation tells the two apart. There Pm is trivalent, with its 4f electrons held in the core, so their levels are left out of the gap. The blank's layer has as many cations as this one. What HSE06 adds to the blank is taken from a blank with eight. No cell was tested for whether bonds still join the silica to the hafnia.", "check_against_measurements": "At this dose the method failed its check. With La, Al and Y, mean shifts from the blank were 0.37 V off, where predicting no shift gives 0.29, though the three came out in the measured order. From the stack with no layer, which wasn't the check's zero, they were 0.20 V off. The measured values were interpolated or scaled from other doses, and the other elements and quantities are unchecked at this one. No measured shift was compared for Pm.", "limits": "There is no silicon channel, gate metal or fixed charge, and the layer was put at the interface by hand. The potentials have no explicit long-range electrostatics. PET-MAD's energies favour large dipoles more than r²SCAN's do, so it probably exaggerates differences between layers. The slab's free faces can set its gap. The melt's height is fixed by an assumed volume for each oxide, which the added thickness mostly repeats.", "note": "This is one small glass. Its step scatters from glass to glass by 0.6 to 1.2 V, depending on the layer, so only the mean of many is a prediction. A state's shares are as our DFT code divides it among the atoms, and another division would give other shares.", "caution": "Some of these results are doubtful; see the notes after them.", "zero_of_the_shifts": "The blank only adds HfO₂ to HfO₂, which should shift nothing, yet its vacuum step lies 0.41 ± 0.05 V from that of the stack with no layer, for an unknown cause. So the zero of these shifts is unsure by about that much, and those from the blank were mostly more negative than the measured ones.", "threshold_shift_of_all_cells_V": {"mean": -0.833, "standard_error": 0.078, "cells": 128, "mean_from_the_stack_with_no_layer": -0.423}, "r2SCAN": {"vacuum_step_hafnia_less_silica_eV": -0.329, "slab_gap_eV": 3.504, "highest_filled_state_shares": {"O": 0.95, "Si": 0.01, "Hf": 0.01, "Pm": 0.03}, "lowest_empty_state_shares": {"O": 0.52, "Si": 0.06, "Hf": 0.0, "Pm": 0.41}, "threshold_shift_V": -1.993, "largest_force_left_eV_per_angstrom": 0.09, "dopants": {"Pm": {"effective_coordination_number": 5.29, "oxygen_bond_angstrom": 2.367, "share_of_its_oxygens_on_Si": 0.51, "share_of_its_oxygens_on_Hf": 0.49}}, "Si_O_Si_bridges": 39, "oxygens_on_one_Si": 18, "O_O_bonds": 0}, "structure_from_the_learned_potentials": {"cell_angstrom": [10.5, 10.5, 31.0], "elements": "O O O O O Si Si O Si Si Si Si O O O O O O Si O O O Si O Si Si O Si Si O O O O O O Si O O O O Si O O O O Si Si Si O O O Si Si Si O O O O O O O Si O O O Si O O Si Si O O Hf Hf O Hf Hf O Hf O O O O O Hf O O O O Hf O O Hf Hf Hf Hf Hf O Hf O O Hf Hf O O O O O O O O Hf O O Hf O Hf O O O O O Hf O O Hf O O O O O Hf O O O O Hf O Hf O O O Hf O Pm Pm Pm Pm Pm O O Pm Pm O Pm Pm O O O Pm O O O O O O Pm O Pm O O O O O", "tags": "111000101010110100111100010011000101110011101011010100111101110001110000212121122211121111122121111122212111222222222221211111122122211121121222111111111111111111111111111111", "positions_angstrom": [[7.503, 0.699, 9.948], [1.118, 8.241, 9.537], [1.962, 9.214, 17.911], [3.056, 2.138, 5.379], [9.836, 2.84, 7.672], [6.588, 8.017, 8.628], [8.614, 9.315, 16.962], [6.633, 6.939, 7.424], [2.754, 8.268, 9.434], [5.746, 5.693, 6.936], [7.523, 6.285, 17.43], [9.728, 3.36, 6.117], [9.455, 9.425, 10.532], [7.282, 5.875, 15.885], [7.892, 8.933, 8.474], [0.92, 0.213, 14.045], [4.562, 0.267, 6.546], [6.863, 2.815, 7.612], [0.027, 8.204, 10.7], [10.351, 4.077, 10.787], [8.486, 3.796, 13.678], [6.419, 7.271, 10.037], [1.737, 2.535, 6.212], [1.404, 1.349, 7.289], [3.181, 6.99, 6.792], [0.397, 5.491, 10.206], [0.522, 5.616, 8.621], [4.098, 9.515, 7.413], [8.316, 2.4, 12.913], [3.184, 0.704, 12.912], [2.936, 9.624, 8.564], [5.341, 8.984, 8.302], [10.031, 4.957, 6.242], [9.539, 1.838, 11.967], [1.696, 6.51, 6.391], [0.267, 2.526, 11.186], [3.545, 8.055, 10.78], [5.375, 9.884, 13.698], [3.284, 7.019, 8.426], [5.412, 4.876, 8.298], [1.889, 1.423, 13.528], [0.54, 1.746, 9.79], [8.804, 5.434, 18.135], [1.871, 3.975, 6.981], [1.739, 5.861, 11.055], [6.883, 3.196, 6.017], [1.471, 2.397, 16.364], [1.634, 6.673, 12.566], [3.531, 8.483, 6.29], [5.173, 1.99, 13.974], [0.426, 2.668, 5.257], [4.792, 0.724, 13.038], [5.512, 3.273, 8.412], [0.095, 1.511, 8.244], [9.798, 6.684, 10.608], [8.839, 10.473, 18.072], [6.129, 5.657, 12.798], [0.584, 5.904, 13.516], [6.562, 4.777, 5.887], [5.381, 0.757, 11.511], [7.185, 2.68, 11.765], [8.56, 10.136, 9.297], [9.449, 0.382, 8.146], [4.343, 6.039, 6.212], [8.344, 2.953, 5.409], [6.449, 1.658, 10.763], [5.575, 2.753, 9.904], [0.769, 8.111, 12.156], [0.892, 5.282, 7.082], [4.426, 1.811, 6.17], [4.299, 2.592, 7.593], [5.72, 2.302, 5.322], [7.384, 1.815, 25.313], [0.366, 2.833, 21.51], [2.131, 0.672, 25.733], [0.534, 8.396, 21.617], [3.884, 1.822, 25.313], [3.907, 9.545, 20.068], [9.029, 0.222, 20.246], [2.128, 5.926, 25.741], [0.381, 3.075, 23.734], [9.131, 8.365, 25.682], [9.116, 4.237, 22.004], [8.17, 7.851, 17.603], [3.882, 2.842, 21.533], [5.636, 0.672, 25.736], [3.409, 10.418, 15.882], [5.569, 7.054, 21.952], [2.088, 1.805, 21.323], [7.35, 2.777, 21.58], [9.127, 1.617, 21.819], [0.379, 5.601, 23.926], [3.879, 7.076, 25.31], [5.615, 0.308, 20.114], [9.132, 9.733, 24.204], [5.766, 5.664, 20.514], [7.218, 8.302, 21.694], [7.669, 6.632, 20.695], [9.1, 5.29, 20.215], [1.97, 7.653, 15.812], [9.129, 5.924, 25.743], [0.38, 1.818, 25.314], [5.633, 9.736, 24.208], [5.62, 1.72, 21.779], [5.631, 5.928, 25.74], [0.257, 9.562, 19.995], [2.017, 6.03, 18.321], [2.177, 4.243, 22.04], [7.384, 0.35, 23.915], [5.631, 3.114, 25.688], [9.132, 3.11, 25.696], [2.13, 9.739, 24.204], [2.128, 8.367, 25.676], [0.38, 8.327, 23.723], [7.382, 7.072, 25.313], [0.38, 0.354, 23.918], [9.131, 4.482, 24.221], [7.391, 3.073, 23.734], [5.627, 8.368, 25.682], [7.407, 1.544, 19.853], [3.882, 8.328, 23.724], [0.462, 4.317, 20.077], [2.24, 5.514, 20.28], [2.112, 7.034, 21.585], [5.665, 4.268, 22.057], [1.672, 9.678, 15.904], [6.692, 2.738, 16.761], [7.386, 8.322, 23.726], [3.88, 5.6, 23.927], [4.22, 1.834, 19.689], [3.885, 0.354, 23.92], [5.631, 4.488, 24.218], [2.133, 3.113, 25.688], [5.587, 9.56, 22.048], [7.306, 4.137, 20.03], [10.314, 1.799, 19.596], [0.379, 7.074, 25.31], [9.118, 9.277, 22.027], [3.844, 8.246, 21.593], [9.13, 0.667, 25.734], [10.36, 6.89, 20.355], [7.383, 5.6, 23.926], [2.128, 4.486, 24.217], [3.883, 3.075, 23.731], [6.122, 4.01, 14.71], [5.679, 0.394, 15.973], [9.128, 9.778, 13.849], [2.101, 5.432, 15.547], [4.751, 3.54, 17.929], [5.426, 8.316, 16.176], [7.936, 7.914, 13.432], [4.206, 8.2, 17.97], [8.927, 2.528, 17.688], [3.98, 4.365, 20.085], [5.574, 7.665, 14.177], [4.718, 6.122, 11.003], [7.317, 9.503, 20.131], [7.736, 9.817, 15.736], [5.443, 10.361, 18.172], [8.596, 5.952, 12.811], [2.046, 2.463, 14.792], [6.164, 6.067, 18.363], [4.066, 6.841, 20.012], [4.267, 4.78, 15.903], [10.05, 8.974, 16.202], [1.452, 2.405, 12.256], [2.07, 0.711, 19.157], [7.949, 1.223, 13.904], [0.352, 7.569, 18.103], [2.149, 9.492, 22.122], [0.798, 0.979, 16.777], [2.7, 2.646, 17.396], [0.343, 3.557, 16.493], [3.136, 6.616, 13.139]]}, "structure_after_r2SCAN": {"cell_angstrom": [10.5, 10.5, 31.0], "elements": "O O O O O Si Si O Si Si Si Si O O O O O O Si O O O Si O Si Si O Si Si O O O O O O Si O O O O Si O O O O Si Si Si O O O Si Si Si O O O O O O O Si O O O Si O O Si Si O O Hf Hf O Hf Hf O Hf O O O O O Hf O O O O Hf O O Hf Hf Hf Hf Hf O Hf O O Hf Hf O O O O O O O O Hf O O Hf O Hf O O O O O Hf O O Hf O O O O O Hf O O O O Hf O Hf O O O Hf O Pm Pm Pm Pm Pm O O Pm Pm O Pm Pm O O O Pm O O O O O O Pm O Pm O O O O O", "tags": "111000101010110100111100010011000101110011101011010100111101110001110000212121122211121111122121111122212111222222222221211111122122211121121222111111111111111111111111111111", "positions_angstrom": [[7.562, 0.739, 9.92], [1.087, 8.232, 9.519], [1.905, 9.433, 17.648], [3.056, 2.138, 5.379], [9.836, 2.84, 7.672], [6.588, 8.017, 8.628], [8.516, 9.444, 16.588], [6.633, 6.939, 7.424], [2.729, 8.266, 9.426], [5.746, 5.693, 6.936], [7.474, 6.457, 17.115], [9.728, 3.36, 6.117], [9.474, 9.457, 10.538], [7.272, 6.12, 15.535], [7.892, 8.933, 8.474], [0.956, 0.343, 13.81], [4.562, 0.267, 6.546], [6.863, 2.815, 7.612], [0.015, 8.207, 10.707], [10.224, 4.115, 10.756], [8.36, 3.839, 13.726], [6.384, 7.279, 10.03], [1.737, 2.535, 6.212], [1.404, 1.349, 7.289], [3.181, 6.99, 6.792], [0.346, 5.508, 10.197], [0.522, 5.616, 8.621], [4.098, 9.515, 7.413], [8.303, 2.425, 12.982], [3.211, 0.832, 12.702], [2.936, 9.624, 8.564], [5.341, 8.984, 8.302], [10.031, 4.957, 6.242], [9.566, 1.893, 12.048], [1.696, 6.51, 6.391], [0.216, 2.588, 11.159], [3.486, 8.093, 10.791], [5.367, 9.918, 13.559], [3.284, 7.019, 8.426], [5.412, 4.876, 8.298], [1.942, 1.558, 13.343], [0.493, 1.773, 9.789], [8.692, 5.493, 17.745], [1.871, 3.975, 6.981], [1.689, 5.85, 11.037], [6.883, 3.196, 6.017], [1.442, 2.547, 16.13], [1.596, 6.647, 12.553], [3.531, 8.483, 6.29], [5.236, 2.033, 13.821], [0.426, 2.668, 5.257], [4.804, 0.758, 12.902], [5.512, 3.273, 8.412], [0.095, 1.511, 8.244], [9.76, 6.699, 10.622], [8.515, 10.752, 17.544], [6.159, 5.837, 12.818], [0.508, 5.889, 13.476], [6.562, 4.777, 5.887], [5.404, 0.73, 11.382], [7.206, 2.644, 11.789], [8.571, 10.134, 9.291], [9.449, 0.382, 8.146], [4.343, 6.039, 6.212], [8.344, 2.953, 5.409], [6.493, 1.668, 10.732], [5.63, 2.787, 9.904], [0.792, 8.119, 12.141], [0.892, 5.282, 7.082], [4.426, 1.811, 6.17], [4.299, 2.592, 7.593], [5.72, 2.302, 5.322], [7.208, 2.072, 24.905], [0.173, 3.06, 21.112], [1.955, 0.928, 25.325], [0.35, 8.643, 21.187], [3.708, 2.078, 24.905], [3.727, 9.826, 19.728], [8.834, 0.473, 19.816], [1.952, 6.182, 25.333], [0.205, 3.331, 23.326], [8.955, 8.621, 25.274], [8.948, 4.475, 21.604], [8.254, 7.976, 17.328], [3.702, 3.116, 21.16], [5.46, 0.928, 25.328], [3.469, 10.497, 15.624], [5.398, 7.315, 21.515], [1.883, 2.055, 20.954], [7.176, 3.036, 21.196], [8.964, 1.841, 21.403], [0.203, 5.857, 23.518], [3.703, 7.332, 24.902], [5.445, 0.566, 19.823], [8.956, 9.989, 23.796], [5.613, 5.915, 20.087], [7.059, 8.542, 21.287], [7.555, 6.856, 20.36], [8.958, 5.521, 19.816], [1.782, 7.813, 15.593], [8.953, 6.18, 25.335], [0.204, 2.074, 24.906], [5.457, 9.993, 23.8], [5.45, 1.984, 21.447], [5.455, 6.184, 25.332], [0.062, 9.802, 19.543], [1.808, 6.159, 17.867], [2.051, 4.514, 21.625], [7.208, 0.606, 23.507], [5.455, 3.37, 25.28], [8.956, 3.366, 25.288], [1.954, 9.995, 23.796], [1.952, 8.623, 25.268], [0.204, 8.583, 23.315], [7.206, 7.329, 24.905], [0.204, 0.61, 23.51], [8.955, 4.739, 23.813], [7.215, 3.329, 23.326], [5.451, 8.624, 25.274], [7.204, 1.782, 19.504], [3.706, 8.584, 23.316], [0.309, 4.542, 19.704], [2.092, 5.733, 19.848], [1.938, 7.281, 21.132], [5.478, 4.532, 21.659], [1.706, 9.844, 15.633], [6.621, 2.892, 16.446], [7.21, 8.578, 23.318], [3.704, 5.856, 23.519], [4.011, 2.042, 19.411], [3.709, 0.61, 23.512], [5.455, 4.744, 23.81], [1.957, 3.369, 25.28], [5.429, 9.812, 21.658], [7.123, 4.375, 19.656], [10.122, 2.029, 19.143], [0.203, 7.331, 24.902], [8.947, 9.538, 21.605], [3.66, 8.475, 21.189], [8.954, 0.923, 25.326], [10.232, 7.121, 19.89], [7.207, 5.856, 23.518], [1.952, 4.742, 23.809], [3.707, 3.332, 23.323], [5.972, 4.146, 14.547], [5.772, 0.476, 15.712], [9.29, 9.888, 13.642], [2.1, 5.585, 15.523], [4.708, 3.518, 17.692], [5.445, 8.486, 16.074], [8.284, 7.996, 13.117], [4.089, 8.603, 17.698], [8.895, 2.744, 17.234], [3.855, 4.603, 19.642], [6.162, 7.894, 14.171], [4.712, 6.28, 11.132], [7.135, 9.723, 19.707], [7.614, 9.572, 15.273], [5.229, 10.738, 17.853], [8.704, 5.917, 12.817], [2.112, 2.575, 14.609], [6.118, 6.291, 18.015], [3.896, 7.105, 19.562], [4.205, 4.764, 15.799], [10.004, 9.247, 15.896], [1.493, 2.567, 12.111], [1.918, 0.936, 18.852], [8.056, 1.236, 13.997], [0.31, 7.845, 17.73], [1.95, 9.73, 21.705], [0.773, 1.124, 16.511], [2.584, 2.789, 17.247], [0.313, 3.712, 16.166], [3.084, 6.521, 13.116]]}, "notes_on_the_results": {"known_limit": "Where our DFT code holds a lanthanide's 4f shell in the core, it uses pslibrary's PAW files with an added f projector. That projector was set by agreement with VASP, so a repeat in VASP isn't wholly independent. "}, "run_times": ["melt and quench of 2 cells with the learned potential PET-MAD, 64 runs (174 atoms): 4,081 to 6,000 s each on 4 vCPUs (AMD EPYC).", "r²SCAN relaxation in our DFT code, 128 runs (174 atoms): 169 to 997 s each on 16 vCPUs (AMD EPYC, Intel Xeon).", "HSE06 single point in our DFT code, 4 runs (174 atoms): 548 to 1,548 s each on 16 vCPUs (AMD EPYC, Intel Xeon)."]}